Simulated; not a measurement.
{"material": "amorphous SiO₂/largely crystalline HfO₂ with an oxide layer of Ra, at 3.6×10¹⁴ cations/cm²", "family": "thinner and thicker dipole layers between amorphous silica and largely crystalline hafnia", "design": {"dopant": "Ra", "codopant": null, "share": 50, "cations": 4}, "added_cations_1e14_per_cm2": {"Ra": 3.63}, "method": "Learned potentials made this structure. NEP89 quenched the two films, and PET-MAD relaxed them, and then, with every mass set to 25 u, melted the middle of the stack at 5000 K, held it at 3200 K for 4.5 ps, cooled it to 1400 K in 9 ps and then to 100 K, and relaxed it. r²SCAN at 500 eV (PAW, Γ point, dipole correction) then relaxed it for up to 12 steps, towards 0.12 eV/Å. Atoms tagged 0 stayed where the potentials put them, and those tagged 2 moved as one body. The undoped stacks' and crystalline oxides' values were calculated beforehand in the DFT code, with the same PAW files. A threshold shift is the vacuum step of a blank, which is the same stack with a layer of HfO₂, less this stack's. The blank's layer has as many cations as this one. What HSE06 adds to the blank is taken from a blank with eight. No cell was tested for whether bonds still join the silica to the hafnia.", "check_against_measurements": "At this dose the method failed its check. With La, Al and Y, mean shifts from the blank were 0.165 V off, where predicting no shift gives 0.166, though the three came out in the measured order. From the stack with no layer, which wasn't the check's zero, they were 0.05 V off. The measured values were interpolated or scaled from other doses, and the other elements and quantities are unchecked at this one. No measured shift was compared for Ra.", "limits": "There is no silicon channel, gate metal or fixed charge, and the layer was put at the interface by hand. The potentials have no explicit long-range electrostatics. PET-MAD's energies favour large dipoles more than r²SCAN's do, so it probably exaggerates differences between layers. The slab's free faces can set its gap. The melt's height is fixed by an assumed volume for each oxide, which the added thickness mostly repeats.", "note": "This is one small glass. Its step scatters from glass to glass by 0.6 to 1.2 V, depending on the layer, so only the mean of many is a prediction. A state's shares are as the DFT code divides it among the atoms, and another division would give other shares.", "zero_of_the_shifts": "The blank only adds HfO₂ to HfO₂, which should shift nothing, yet its vacuum step lies 0.21 ± 0.05 V from that of the stack with no layer, for an unknown cause. So the zero of these shifts is unsure by about that much, and those from the blank were mostly more negative than the measured ones.", "threshold_shift_of_all_cells_V": {"mean": -0.875, "standard_error": 0.082, "cells": 128, "mean_from_the_stack_with_no_layer": -0.662}, "r2SCAN": {"vacuum_step_hafnia_less_silica_eV": -0.208, "slab_gap_eV": 4.056, "highest_filled_state_shares": {"O": 0.93, "Si": 0.01, "Hf": 0.04, "Ra": 0.02}, "lowest_empty_state_shares": {"O": 0.58, "Si": 0.1, "Hf": 0.27, "Ra": 0.05}, "threshold_shift_V": -1.748, "largest_force_left_eV_per_angstrom": 0.114, "dopants": {"Ra": {"effective_coordination_number": 6.72, "oxygen_bond_angstrom": 2.814, "share_of_its_oxygens_on_Si": 0.32, "share_of_its_oxygens_on_Hf": 0.88}}, "Si_O_Si_bridges": 42, "oxygens_on_one_Si": 12, "O_O_bonds": 0}, "structure_from_the_learned_potentials": {"cell_angstrom": [10.5, 10.5, 28.0], "elements": "O O O O O Si O Si O O O O Si O Si O Si O Si O O O O Si O Si Si Si O Si O O O Si O Si Si O Si Si O O Si O O Si O Si O O O O O O O Si Si O O O O Si O O O O O O Si O O Si O O O O Hf O Hf Hf Hf Hf O O O O O O O Hf O O O O O O Hf O Hf Hf O O O O O O Hf O O O O Hf O Hf O O O Hf O Hf O O O O Hf O O O O O Hf Hf Hf O O Hf Hf O O Hf O Hf Hf Hf Ra Ra O O O Ra Ra O", "tags": "11101000101010011001111111101001000111111101001000110011101000000100001011211122222121222121112122121111212211212121222222112212221211111211211211111111", "positions_angstrom": [[5.499, 1.565, 10.206], [2.278, 7.651, 9.775], [3.884, 7.62, 11.75], [7.817, 4.798, 8.009], [2.286, 5.57, 11.398], [1.522, 1.25, 6.258], [5.402, 3.393, 7.752], [4.64, 0.647, 6.389], [8.084, 9.162, 9.891], [2.52, 8.545, 5.438], [4.154, 4.595, 9.842], [1.077, 5.396, 6.739], [4.687, 0.303, 9.518], [9.558, 6.74, 7.97], [8.636, 4.002, 6.852], [9.424, 0.818, 9.027], [2.405, 7.175, 11.294], [3.071, 0.876, 6.144], [10.462, 2.067, 8.611], [4.845, 9.303, 13.401], [9.062, 7.601, 11.784], [7.522, 6.681, 9.782], [6.467, 3.648, 17.398], [7.756, 7.877, 10.817], [9.568, 3.691, 12.331], [3.79, 10.005, 14.541], [5.058, 8.701, 11.891], [1.106, 8.886, 6.155], [4.44, 4.862, 12.735], [4.436, 5.568, 5.757], [0.708, 10.421, 5.695], [0.091, 2.768, 10.072], [4.964, 9.688, 5.755], [10.241, 6.297, 6.55], [1.336, 2.779, 5.652], [10.254, 8.648, 12.219], [6.807, 1.982, 11.106], [6.548, 8.021, 11.904], [5.791, 2.484, 16.438], [8.926, 10.485, 10.3], [7.815, 3.114, 10.448], [9.511, 5.096, 10.074], [2.011, 4.146, 6.285], [3.764, 1.025, 14.044], [1.316, 8.785, 7.782], [4.153, 4.334, 8.236], [5.629, 3.402, 15.049], [5.995, 3.208, 6.227], [0.04, 7.7, 5.772], [4.352, 5.691, 7.377], [1.208, 7.903, 12.144], [10.11, 9.042, 13.776], [7.597, 3.036, 6.122], [9.241, 5.176, 5.883], [3.124, 10.212, 9.381], [9.356, 3.625, 10.735], [3.53, 4.502, 11.364], [9.753, 3.099, 7.593], [10.164, 9.957, 11.253], [5.626, 4.54, 5.363], [3.855, 8.33, 7.677], [4.02, 8.399, 6.047], [4.667, 7.1, 5.311], [5.421, 1.825, 5.623], [1.115, 1.322, 7.803], [5.191, 9.646, 10.587], [2.792, 3.655, 7.638], [5.012, 0.698, 7.973], [2.661, 8.774, 8.699], [3.067, 4.83, 5.243], [7.906, 0.765, 11.307], [8.626, 5.834, 8.938], [3.125, 0.587, 18.885], [3.239, 2.956, 11.711], [2.446, 1.976, 22.756], [2.368, 3.135, 18.597], [7.731, 7.214, 18.685], [5.845, 0.779, 19.028], [7.696, 8.374, 22.329], [2.444, 5.787, 21.234], [0.695, 8.375, 22.332], [0.696, 3.123, 22.331], [7.696, 6.9, 20.941], [0.5, 4.496, 17.078], [0.695, 9.625, 20.747], [2.459, 5.97, 19.092], [0.696, 1.652, 20.941], [5.946, 7.228, 22.755], [0.696, 4.375, 20.749], [6.959, 5.032, 15.884], [9.443, 9.668, 22.702], [10.335, 6.332, 14.245], [2.281, 9.459, 14.638], [2.941, 3.618, 14.678], [9.444, 1.976, 22.755], [6.681, 1.164, 16.481], [4.196, 8.373, 22.332], [7.694, 1.651, 20.941], [4.172, 6.396, 18.031], [5.945, 5.787, 21.233], [2.687, 6.793, 14.267], [0.851, 7.532, 16.727], [8.633, 3.937, 15.221], [5.911, 6.128, 19.044], [2.445, 7.227, 22.757], [9.438, 5.98, 19.084], [5.944, 0.538, 21.231], [9.445, 7.226, 22.757], [8.898, 10.33, 16.342], [5.281, 6.241, 16.047], [4.193, 4.373, 20.75], [0.731, 6.104, 18.103], [7.695, 9.624, 20.745], [1.095, 7.793, 14.761], [4.193, 9.623, 20.748], [7.932, 6.398, 16.887], [2.443, 9.668, 22.705], [2.444, 0.538, 21.232], [0.696, 6.901, 20.942], [9.445, 0.539, 21.23], [5.945, 1.978, 22.756], [5.944, 4.419, 22.707], [7.298, 5.92, 14.06], [9.273, 0.79, 19.072], [7.695, 3.123, 22.332], [4.195, 1.651, 20.942], [6.412, 8.797, 17.927], [4.195, 6.9, 20.945], [7.693, 4.374, 20.748], [2.442, 4.418, 22.708], [9.032, 5.084, 13.69], [9.445, 5.788, 21.232], [7.86, 10.382, 18.003], [4.246, 2.268, 16.965], [3.093, 5.248, 16.699], [4.399, 2.706, 13.336], [4.646, 9.869, 17.984], [9.445, 4.417, 22.705], [0.928, 1.797, 16.26], [3.868, 5.418, 14.768], [5.946, 9.669, 22.704], [4.04, 2.366, 18.991], [2.106, 3.302, 16.59], [4.195, 3.123, 22.333], [9.009, 3.262, 18.445], [7.324, 8.509, 14.982], [3.596, 8.224, 18.052], [8.948, 8.69, 18.43], [6.244, 2.379, 12.55], [0.817, 10.075, 17.831], [9.756, 1.436, 14.376], [4.515, 9.856, 15.986]]}, "structure_after_r2SCAN": {"cell_angstrom": [10.5, 10.5, 28.0], "elements": "O O O O O Si O Si O O O O Si O Si O Si O Si O O O O Si O Si Si Si O Si O O O Si O Si Si O Si Si O O Si O O Si O Si O O O O O O O Si Si O O O O Si O O O O O O Si O O Si O O O O Hf O Hf Hf Hf Hf O O O O O O O Hf O O O O O O Hf O Hf Hf O O O O O O Hf O O O O Hf O Hf O O O Hf O Hf O O O O Hf O O O O O Hf Hf Hf O O Hf Hf O O Hf O Hf Hf Hf Ra Ra O O O Ra Ra O", "tags": "11101000101010011001111111101001000111111101001000110011101000000100001011211122222121222121112122121111212211212121222222112212221211111211211211111111", "positions_angstrom": [[5.531, 1.565, 10.204], [2.308, 7.606, 9.723], [4.069, 7.63, 11.575], [7.817, 4.798, 8.009], [2.383, 5.613, 11.419], [1.522, 1.25, 6.258], [5.402, 3.393, 7.752], [4.64, 0.647, 6.389], [8.216, 9.114, 9.808], [2.52, 8.545, 5.438], [4.189, 4.624, 9.811], [1.077, 5.396, 6.739], [4.728, 0.297, 9.513], [9.558, 6.74, 7.97], [8.636, 4.002, 6.852], [9.42, 0.831, 8.98], [2.551, 7.204, 11.257], [3.071, 0.876, 6.144], [10.462, 2.067, 8.611], [4.964, 9.393, 13.244], [9.261, 7.617, 11.684], [7.55, 6.662, 9.812], [6.564, 3.847, 17.346], [7.898, 7.875, 10.798], [9.647, 3.681, 12.299], [4.048, 10.133, 14.457], [5.215, 8.724, 11.793], [1.106, 8.886, 6.155], [4.665, 4.97, 12.595], [4.436, 5.568, 5.757], [0.708, 10.421, 5.695], [0.157, 2.767, 10.049], [4.964, 9.688, 5.755], [10.241, 6.297, 6.55], [1.336, 2.779, 5.652], [10.419, 8.691, 12.14], [6.888, 1.96, 11.057], [6.718, 8.088, 11.891], [6.202, 2.675, 16.192], [8.986, 10.463, 10.251], [7.908, 3.06, 10.367], [9.552, 5.081, 10.029], [2.011, 4.146, 6.285], [3.973, 1.141, 13.927], [1.316, 8.785, 7.782], [4.153, 4.334, 8.236], [5.954, 3.693, 14.894], [5.995, 3.208, 6.227], [0.04, 7.7, 5.772], [4.352, 5.691, 7.377], [1.422, 8.046, 12.084], [10.299, 9.081, 13.688], [7.597, 3.036, 6.122], [9.241, 5.176, 5.883], [3.158, 10.192, 9.411], [9.415, 3.622, 10.718], [3.641, 4.569, 11.357], [9.753, 3.099, 7.593], [10.268, 10.0, 11.174], [5.626, 4.54, 5.363], [3.855, 8.33, 7.677], [4.02, 8.399, 6.047], [4.667, 7.1, 5.311], [5.421, 1.825, 5.623], [1.115, 1.322, 7.803], [5.349, 9.61, 10.445], [2.792, 3.655, 7.638], [5.012, 0.698, 7.973], [2.661, 8.774, 8.699], [3.067, 4.83, 5.243], [7.932, 0.7, 11.247], [8.626, 5.834, 8.938], [3.767, 0.928, 18.728], [3.338, 3.037, 11.738], [3.136, 2.322, 22.503], [3.208, 3.559, 18.446], [8.356, 7.48, 18.44], [6.528, 1.088, 18.795], [8.386, 8.72, 22.076], [3.134, 6.134, 20.981], [1.385, 8.721, 22.079], [1.386, 3.469, 22.078], [8.386, 7.247, 20.688], [1.008, 4.539, 16.959], [1.385, 9.971, 20.494], [3.1, 6.299, 18.91], [1.386, 1.998, 20.688], [6.636, 7.575, 22.502], [1.386, 4.721, 20.496], [7.316, 5.307, 15.815], [10.133, 10.014, 22.45], [10.8, 6.309, 14.04], [2.541, 9.599, 14.653], [3.283, 3.828, 14.613], [10.134, 2.322, 22.502], [7.264, 1.499, 16.176], [4.886, 8.72, 22.079], [8.384, 1.997, 20.688], [4.74, 6.719, 17.842], [6.634, 6.133, 20.98], [3.052, 6.99, 14.08], [1.285, 7.596, 16.56], [8.952, 4.138, 15.279], [6.526, 6.416, 18.79], [3.135, 7.573, 22.504], [10.065, 6.234, 18.824], [6.634, 0.884, 20.978], [10.135, 7.573, 22.504], [9.372, 10.422, 16.144], [5.673, 6.558, 15.857], [4.883, 4.719, 20.497], [1.378, 6.166, 17.907], [8.385, 9.97, 20.492], [1.393, 7.878, 14.619], [4.883, 9.97, 20.495], [8.411, 6.685, 16.634], [3.133, 10.015, 22.452], [3.134, 0.884, 20.979], [1.385, 7.248, 20.689], [10.135, 0.885, 20.977], [6.635, 2.324, 22.503], [6.634, 4.765, 22.454], [7.662, 6.056, 13.971], [9.928, 1.096, 18.827], [8.385, 3.469, 22.079], [4.885, 1.997, 20.689], [6.989, 9.087, 17.748], [4.885, 7.246, 20.692], [8.383, 4.72, 20.495], [3.132, 4.764, 22.455], [9.357, 5.143, 13.666], [10.135, 6.134, 20.98], [8.502, 10.6, 17.865], [4.71, 2.217, 16.701], [3.487, 5.554, 16.559], [4.602, 2.844, 13.298], [5.201, 10.213, 17.818], [10.134, 4.763, 22.452], [1.508, 1.887, 16.217], [4.225, 5.634, 14.668], [6.636, 10.015, 22.452], [4.865, 2.744, 18.743], [2.617, 3.394, 16.526], [4.885, 3.469, 22.08], [9.357, 3.536, 18.208], [7.498, 8.845, 14.865], [4.177, 8.549, 17.906], [9.571, 8.947, 18.322], [6.389, 2.413, 12.492], [1.475, 10.144, 17.719], [10.367, 1.412, 14.328], [4.974, 10.016, 15.78]]}, "run_times": ["melt and quench of 2 cells with the learned potential PET-MAD, 64 runs (152 atoms): 1,861 to 4,522 s each on 4 vCPUs (AMD EPYC, Intel Xeon).", "r²SCAN relaxation, 128 runs (152 atoms): 225 to 1,373 s each on 16 vCPUs (AMD EPYC, Intel Xeon).", "HSE06 single point, 4 runs (152 atoms): 377 to 443 s each on 16 vCPUs (AMD EPYC)."]}